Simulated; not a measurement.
{"formula": "LaNiRhSbP", "space_group": "P4/nmm", "property": "band gap", "method": {"name": "HSE06, without phonons or spin–orbit coupling, but for the values that name the coupling", "program": "dft", "known_error": "In our tests HSE06 closed several narrow gaps, of up to 0.3 eV, and an optical one of 0.75 eV. A zero can also be false where the real crystal has a lower symmetry."}, "values": {"band_gap_eV": 0.0, "band_gap_with_spin_orbit_eV": 0.0}, "structure": {"origin_choice": 2, "cell": {"a": 4.322, "c": 9.932}, "sites": [["La", "2c", 0.25, 0.25, 0.2776], ["Ni", "2c", 0.25, 0.25, 0.5879], ["Rh", "2a", 0.75, 0.25, 0], ["Sb", "2c", 0.25, 0.25, 0.8507], ["P", "2b", 0.75, 0.25, 0.5]], "relaxed_in": "r²SCAN", "starting_structure": "a calculated one from the Open Quantum Materials Database"}, "ground_state": {"method": "r²SCAN", "program": "dft", "energy_above_hull_meV_per_atom": 40, "band_gap_eV": 0.0, "band_gap_with_spin_orbit_eV": 0.0, "magnetic_order": "none"}, "notes_on_the_results": {"notes": ["When HSE06 is made self-consistent with spin–orbit coupling, there is still no gap."]}, "run_times": {"this_property": ["HSE06 single point with band energies (10 atoms, 147 k-points, bands at 11 k-points): 63 s on 16 vCPUs (Intel Xeon).", "r²SCAN+SOC single point with band energies (10 atoms, 144 k-points, with a search for the band edges over many further k-points): 24 s on 16 vCPUs (Intel Xeon).", "HSE06+SOC single point with band energies (10 atoms, 147 k-points, bands at 4 k-points): 5.3 min on 32 vCPUs (Intel Xeon).", "Together these used 3.2 vCPU-hours."]}}